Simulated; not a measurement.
{"formula": "Na3PaTi2S6", "space_group": "C2/m", "property": "electric field gradients and quadrupole couplings", "method": {"name": "r²SCAN", "program": "dft", "known_error": "In our tests on 74 crystals, none a known magnet or with a U, 83 quadrupole couplings lay typically 10% from the measured ones, but small ones can be far off, and in four salts with nearly degenerate d orbitals Fe's Mössbauer splittings were mostly 1.6 to 3 times too large."}, "notes": ["The gradients are for atoms at rest. Vzz is the tensor's principal value of largest size. A coupling is the size of eQVzz/h, for the isotope's tabulated quadrupole moment Q (Stone, IAEA, INDC(NDS)-0833, 2021). A site's number counts its element's sites in the structure's order.", "Spin–orbit coupling is left out, which can move the gradients at and beside Pa. In our tests it moved some heavy elements' by next to nothing, and Bi's in Bi₂Se₃ by over half.", "The remaining notes are on the crystal's structure and ground state.", "Few compounds of Pa have been made, so a missing competing phase is likelier than usual.", "A partly filled 5f shell has several states in r²SCAN, and a calculation can end in one that is up to 0.1 eV per atom above the lowest, with another gap and another ranking of the magnetic orders.", "r²SCAN puts the filled 5f levels of protactinium too high and the empty ones too low, so the real gap may be much wider than r²SCAN's.", "r²SCAN can choose the wrong magnetic order, or give one to a crystal that really has none."], "caution": "Some of these results are doubtful; see the notes after them.", "structure": {"cell": {"a": 6.474, "b": 11.195, "c": 6.998, "beta": 107.85}, "sites": [["Na", "2a", 0, 0, 0], ["Na", "4g", 0, 0.3356, 0], ["Pa", "2d", 0, 0.5, 0.5], ["Ti", "4h", 0, 0.17, 0.5], ["S", "4i", 0.2262, 0, 0.7191], ["S", "8j", 0.2517, 0.1736, 0.2796]], "relaxed_in": "r²SCAN", "starting_structure": "a calculated one from the Alexandria database"}, "values": {"sites": {"Na1": {"Vzz_1e21_V_per_m2": -0.54, "asymmetry": 0.23, "Vzz_axis": "at 22° to its shortest bond (to S)", "isotope": "23Na", "quadrupole_coupling_size_MHz": 1.37, "highest_NQR_line_MHz": 0.691}, "Na2": {"Vzz_1e21_V_per_m2": -0.43, "asymmetry": 0.48, "Vzz_axis": "at 41° to its shortest bond (to S)", "isotope": "23Na", "quadrupole_coupling_size_MHz": 1.08, "highest_NQR_line_MHz": 0.561}, "Pa": {"Vzz_1e21_V_per_m2": null}, "Ti": {"Vzz_1e21_V_per_m2": -2.47, "asymmetry": 0.94, "isotope": "49Ti", "quadrupole_coupling_size_MHz": 14.8, "highest_NQR_line_MHz": 2.86}, "S1": {"Vzz_1e21_V_per_m2": -2.72, "asymmetry": 0.17, "isotope": "33S", "quadrupole_coupling_size_MHz": 4.56, "highest_NQR_line_MHz": 2.29}, "S2": {"Vzz_1e21_V_per_m2": -2.73, "asymmetry": 0.14, "isotope": "33S", "quadrupole_coupling_size_MHz": 4.58, "highest_NQR_line_MHz": 2.3}}}, "ground_state": {"method": "r²SCAN", "program": "dft", "energy_above_hull_meV_per_atom": 19, "magnetic_order": "antiferromagnetic"}, "notes_on_the_results": {"notes": ["In 10²¹ V/m², Vzz comes out as +10.4 (asymmetry 0.31) at Pa. That isn't given as a value, since the f shell may be partly filled, and this calculation can't be relied on for which of its orbitals are filled.", "The gradients are those of the magnetic state, whose order, uneven filling of the orbitals or slight distortion can give a site a gradient or an asymmetry that the structure's symmetry forbids. Where it makes a site's atoms differ, the largest is given. Vzz runs from −2.73 to −2.51 at S2. An NQR line leaves out the hyperfine field of that order, which would split it.", "Where the asymmetry is near 1, Vzz's sign and axis say little.", "The remaining notes are on the crystal's structure and ground state.", "The ground state's moments on protactinium are the spins alone, without the orbital moments that spin–orbit coupling brings. The real moments on protactinium, and their order, may be quite different, or they may vanish.", "In its magnetic order, a distortion strains the crystal by up to 0.3% and shifts atoms by up to 0.06 Å, which is averaged out in the structure that is given."]}, "run_times": {"this_property": ["r²SCAN single point with electric field gradients (24 atoms, 256 k-points, spin-polarised): 4.7 min on 16 vCPUs (Intel Xeon)."]}}